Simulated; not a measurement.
{"formula": "Bi2Se3", "space_group": "R-3m", "property": "a dopant's or impurity's charge states, levels and formation energy", "of": {"defect": "Re on Bi's site"}, "series": ["Guests on Bi's site in Bi2Se3 (R-3m)", "Re on Bi's site in different crystals"], "results": {"r²SCAN+rVV10": {"method": {"name": "r²SCAN+rVV10 supercell at one k-point, searched from several starting structures in PBEsol, corrected for its size, and set against HSE06's band edges, with the energies of the states that are stable or nearly so from a larger supercell of 95 atoms at four k-points", "program": "VASP 6.6.1 for the supercells and the alignment of the band edges, and our DFT code for the host's permittivities, gap in HSE06 and competing phases, with our own scripts for the search, the relaxations and the size correction", "known_error": "As it's run here, against 33 measured levels of 4d and 5d metals on a site (21 in Si or Ge), this method was 0.18 eV off on average, or 14% of the gap (35% at worst), and mostly too high, where guessing mid-gap is 26% off. Any that it didn't find in the gap (5) count as at its edge. That passed our mark. For impurities of all sorts it missed our pass mark in Ge, since it lacked over a fifth of the levels and it often mistook the change from one guest to another: 29 levels were 24% of the gap off on average, and mostly too high. The tests of the method as it's run here weren't blind: the calculation, and our rules for which values count, were refined after results on those cases had been seen, though nothing was fitted to them. Formation energies were checked only for 8 interstitial 3d metals in Si, and were 0.43 eV (16%) from measured ones on average, and mostly too low.", "formation_energies": "They are VASP's, all lowered by 0.03 eV, which is our DFT code's difference from it on single points at a charge of +1, each with its own elements. That is because VASP's PAW files here are lighter."}, "values": {"host_band_gap_in_HSE06_eV": 0.81, "stable_charges": [2, 1, 0], "further_charges_may_be_stable": true, "transition_levels": [{"charges": "+2/+1", "above_valence_band_eV": 0.01, "below_conduction_band_eV": 0.79}, {"charges": "+1/0", "above_valence_band_eV": null, "below_conduction_band_eV": null}], "formation_energy_with_fermi_level_at_valence_band_top_eV": {"+4": 1.44, "+3": 1.34, "+2": 1.26, "+1": 1.27, "0": null}, "formation_energy_with_fermi_level_in_mid_gap_eV": 1.67, "growth_for_these_energies": {"chemical_potentials_from_elements_at_0_K_eV": {"Re": 0.0, "Bi": 0.0}}, "unpaired_electrons": {"+2": 2, "+1": 3}}, "bader_charges": {"method": "Bader's partition of r²SCAN+rVV10's density in our DFT code, on VASP's structures and spins, in units of e. They are usually much smaller than formal charges.", "by_the_cell's_charge": {"+2": {"guest": 1.11, "atom_that_it_replaces": 1.11, "nearest_neighbours": [{"element": "Se", "count": 6, "mean_charge": -0.66, "in_the_perfect_crystal": -0.78}]}, "+1": {"guest": 1.08, "atom_that_it_replaces": 1.11, "nearest_neighbours": [{"element": "Se", "count": 6, "mean_charge": -0.7, "in_the_perfect_crystal": -0.78}]}}}, "second_code": {"method": "Our DFT code repeated the stable states in r²SCAN+rVV10 as single points on VASP's structures and spins, with its own PAW files and its own energies of the elements. It then searched each for a lower electronic state, with the spin free and the atoms held. The structures, the band edges, any change in a larger supercell and any hydrogen-like estimate are taken from the first calculation, so those aren't checked.", "levels_above_valence_band": {"(+2/+1)": {"VASP_eV": 0.01, "dft_eV": 0.02, "difference_as_percent_of_the_gap": 1.0}}, "formation_energy_from_the_elements_in_mid_gap": {"VASP_eV": 1.7, "dft_eV": 1.67, "difference_as_percent": -1.6}, "search_by_charge": {"+2": "It found no state more than 0.05 eV lower.", "+1": "It found no state more than 0.05 eV lower."}}}, "HSE06": {"method": {"name": "HSE06 supercell at one k-point, with the atoms relaxed from where r²SCAN+rVV10 left them after a search in PBEsol, and corrected for its size, with r²SCAN+rVV10's changes of energy in a larger supercell of 95 atoms at four k-points", "program": "Our DFT code, after the semilocal runs in VASP 6.6.1, with our own scripts for the search, the relaxations and the size correction", "known_error": "As it's run here, against 33 measured levels of 4d and 5d metals on a site (21 in Si or Ge), this method was 0.12 eV off on average, or 10% of the gap (32% at worst), and mostly too high, where guessing mid-gap is 26% off. Any that it didn't find in the gap (6) count as at its edge. That passed our mark. For impurities of all sorts it missed our pass mark in Ge, since it lacked over a fifth of the levels and it often mistook the change from one guest to another: 30 levels were 24% of the gap off on average, and mostly too high. The tests of the method as it's run here weren't blind: the calculation, and our rules for which values count, were refined after results on those cases had been seen, though nothing was fitted to them."}, "values": {"host_band_gap_eV": 0.84, "stable_charges": [1, 0], "further_charges_may_be_stable": true, "transition_levels": [{"charges": "+1/0", "above_valence_band_eV": null, "below_conduction_band_eV": null}]}}, "DD-RSH-CAM": {"method": {"name": "DD-RSH-CAM supercell at one k-point, with the atoms relaxed from where r²SCAN+rVV10 left them after a search in PBEsol, and corrected for its size, with r²SCAN+rVV10's changes of energy in a larger supercell of 95 atoms at four k-points", "program": "Our DFT code, after the semilocal runs in VASP 6.6.1, with our own scripts for the search, the relaxations and the size correction", "known_error": "As it's run here, against 31 measured levels of 4d and 5d metals on a site (21 in Si or Ge), this method was 0.17 eV off on average, or 13% of the gap (32% at worst), and mostly too high, where guessing mid-gap is 25% off. Any that it didn't find in the gap (6) count as at its edge. That passed our mark. It gave no value for 2 more. For impurities of all sorts it missed our pass mark in Ge, since it lacked over a fifth of the levels and it often mistook the change from one guest to another: 30 levels were 23% of the gap off on average, and mostly too high. The tests of the method as it's run here weren't blind: the calculation, and our rules for which values count, were refined after results on those cases had been seen, though nothing was fitted to them."}, "values": {"host_band_gap_eV": 0.75, "stable_charges": [1, 0], "further_charges_may_be_stable": true, "transition_levels": [{"charges": "+1/0", "above_valence_band_eV": null, "below_conduction_band_eV": null}]}}}, "agreement": "The functionals r²SCAN+rVV10, HSE06 and DD-RSH-CAM agree that this defect can turn positive (a donor level), but not on its charges: in r²SCAN+rVV10 it is stable at a charge of +2, +1 and 0; in HSE06 and DD-RSH-CAM at +1 and 0. A level counts here however deep it is, and needn't dope the crystal. Further charges may be stable in each. No level has a value in two of them. Levels that aren't settled in r²SCAN+rVV10, HSE06 and DD-RSH-CAM are left out of this comparison, and may differ more. These results aren't independent: the hybrids start from r²SCAN+rVV10's structures and spins, or from each other's, and try no other charge, and r²SCAN+rVV10 takes HSE06's band edges.", "formation_energy_from_the_elements_in_mid_gap": {"about": "The guest comes from its element at 0 K, and any atom that it replaces returns to its own, so no compound limits their chemical potentials. The Fermi level is in the middle of HSE06's gap, and each method has its own lowest charge there. The elements have r²SCAN's structures and magnetic orders in each method, but for weak moments and moves worth under 0.05 eV, and any change that r²SCAN found in a larger supercell is added in each. Unless it's noted otherwise, the r²SCAN and rev-vdW-DF2 values are VASP's, shifted by our DFT code's difference from it on single points in r²SCAN. The HSE06 value comes from the same code and supercells as its levels, with no dispersion forces. The rev-vdW-DF2 value comes from single points in VASP on r²SCAN's structures and spins, at each charge within 0.5 eV of the lowest in r²SCAN. HSE06's and rev-vdW-DF2's formation energies haven't been checked against measurements.", "r²SCAN+rVV10": {"program": "VASP, shifted towards our DFT code", "charge": 1, "energy_eV": 1.67}, "HSE06": {"no_value": "It isn't settled in this method."}, "rev-vdW-DF2": {"program": "VASP, shifted towards our DFT code", "charge": 1, "energy_eV": 1.94}, "agreement": {"on_the_sign": "they agree", "spread_eV": 0.27, "spread_as_percent_of_the_mean_size": 15}}, "explaining_quantities": {"about": "These are for the first supercell, and the charges that came out stable, except those whose energy is only an estimate. Each functional relaxes from the last one's structure, and stops once it's predicted to gain under 8 meV more (16 in r²SCAN, after its first step), so distances may be a few hundredths of an Å off its own minimum, or still the last one's. One k-point can split bonds that should be equal, by as much as 6% for a soft centre in a narrow gap, and so a splitting of that size doesn't show a real distortion. A guest's move off its site may be false too. Orbitals are Kohn–Sham ones at the supercell's one k-point, which misses the band edges, and count from that functional's own valence-band top with no correction for the cell's charge, so they aren't transition levels. The nearest atoms needn't all be bonded.", "host_band_edges_on_r²SCAN+rVV10's_structure_with_the_mean_potentials_aligned": {"r²SCAN+rVV10": {"valence_band_top_eV": 0.0, "conduction_band_bottom_eV": 0.59}, "HSE06": {"valence_band_top_eV": -0.17, "conduction_band_bottom_eV": 0.64}}, "host_static_permittivity_in_r²SCAN_principal_values": [14.5, 81.7, 81.7], "r²SCAN+rVV10": {"moments_and_shares": "within VASP's atomic spheres", "nearest_atoms_of_the_replaced_atom_Å": {"Se": [2.84, 2.85, 2.86, 3.07, 3.07, 3.07]}, "by_charge": {"+2": {"nearest_atoms_Å": {"Se": [2.48, 2.5, 2.56, 2.62, 2.63, 2.64]}, "guest_off_its_site_Å": 0.2, "largest_move_of_a_host_atom_Å": 0.47, "the_cell's_moment_μB": 2, "moment_on_the_guest_μB": 1.73, "highest_filled_orbital": {"eV": -0.07, "percent_on_the_guest": 27}, "lowest_empty_orbital": {"eV": 0.09, "percent_on_the_guest": 35}}, "+1": {"nearest_atoms_Å": {"Se": [2.56, 2.56, 2.56, 2.63, 2.63, 2.64]}, "guest_off_its_site_Å": 0.25, "largest_move_of_a_host_atom_Å": 0.45, "the_cell's_moment_μB": 3, "moment_on_the_guest_μB": 2.25, "highest_filled_orbital": {"eV": -0.08, "percent_on_the_guest": 27}, "lowest_empty_orbital": {"eV": 1.0, "percent_on_the_guest": 35}}}}, "HSE06": {"moments_and_shares": "Hirshfeld's and Voronoi's, in our DFT code", "nearest_atoms_of_the_replaced_atom_Å": {"Se": [2.84, 2.84, 2.85, 3.06, 3.06, 3.07]}, "by_charge": {"+1": {"is_settled": false, "nearest_atoms_Å": {"Se": [2.55, 2.55, 2.55, 2.6, 2.6, 2.6]}, "guest_off_its_site_Å": 0.28, "largest_move_of_a_host_atom_Å": 0.46, "the_cell's_moment_μB": 3, "moment_on_the_guest_μB": 2.18, "highest_filled_orbital": {"eV": -0.11, "percent_on_the_guest": 13}, "lowest_empty_orbital": {"eV": 1.34, "percent_on_the_guest": 8}}}}, "DD-RSH-CAM": {"moments_and_shares": "Hirshfeld's and Voronoi's, in our DFT code", "nearest_atoms_of_the_replaced_atom_Å": {"Se": [2.84, 2.84, 2.85, 3.07, 3.07, 3.07]}, "by_charge": {"+1": {"is_settled": false, "nearest_atoms_Å": {"Se": [2.55, 2.55, 2.55, 2.6, 2.6, 2.61]}, "guest_off_its_site_Å": 0.28, "largest_move_of_a_host_atom_Å": 0.46, "the_cell's_moment_μB": 3, "moment_on_the_guest_μB": 2.25, "highest_filled_orbital": {"eV": -0.2, "percent_on_the_guest": 8}, "lowest_empty_orbital": {"eV": 1.25, "percent_on_the_guest": 7}}}}}, "structure": {"host": {"relaxed_in": "r²SCAN+rVV10", "relaxed_by": "our DFT code", "cell": {"a": 4.145, "c": 29.28}, "sites": [["Bi", "6c", 0, 0, 0.3994], ["Se", "3a", 0, 0, 0], ["Se", "6c", 0, 0, 0.2143]], "starting_structure": "a measured one from the Crystallography Open Database"}, "defect_in_r²SCAN+rVV10": {"supercell_vectors_Å": [[-10.362, 3.589, 0.0], [-4.145, -4.786, -9.76], [-6.217, -5.982, 9.76]], "the_16_nearest_atoms_from_the_guest_by_charge_Å": {"+2": [["Se", -1.76, -0.98, 1.46], ["Se", 1.77, -0.99, 1.46], ["Se", 0.0, 2.06, 1.52], ["Se", -1.82, 1.06, -1.55], ["Se", 0.03, -2.13, -1.54], ["Se", 1.82, 1.09, -1.57], ["Bi", -2.05, 3.57, 0.2], ["Bi", 2.05, -3.59, 0.2], ["Bi", -2.05, -3.59, 0.19], ["Bi", 2.08, 3.58, 0.2], ["Bi", 4.14, 0.08, 0.17], ["Bi", -4.17, 0.06, 0.17], ["Bi", 2.05, -1.2, -3.65], ["Bi", -2.08, -1.21, -3.66], ["Bi", 0.0, 2.41, -3.67], ["Se", 0.02, -4.77, 1.77]], "+1": [["Se", -1.76, -1.02, 1.55], ["Se", 0.0, 2.04, 1.55], ["Se", 1.76, -1.02, 1.56], ["Se", -1.85, 1.07, -1.54], ["Se", 0.01, -2.15, -1.52], ["Se", 1.85, 1.08, -1.53], ["Bi", -2.07, 3.55, 0.24], ["Bi", 4.11, 0.01, 0.25], ["Bi", 2.08, 3.56, 0.25], ["Bi", -2.05, -3.58, 0.26], ["Bi", -4.13, 0.01, 0.25], ["Bi", 2.06, -3.58, 0.26], ["Bi", 2.06, -1.22, -3.6], ["Bi", -2.08, -1.21, -3.62], ["Bi", 0.0, 2.4, -3.63], ["Se", -0.02, 4.78, -1.69]]}}}, "notes": {"on all the methods": ["Charges from +4 to −2 were calculated, in a supercell of 50 atoms whose images lie 11.0 Å apart. There, at one mean-value k-point, away from Γ, VASP relaxed 54 defect structures with PBEsol, and then, with r²SCAN+rVV10, the best at each charge that the defect held. A relaxation stops, often at its first step in the second functional, once it is predicted to gain under 4 meV more in the first or 8 meV in the second (16 after its first step), and that gain is counted. One that runs out of steps may have up to 50 meV left. The size correction (after Kumagai and Oba) uses a static permittivity of 15 to 82 by axis. Of the structures in PBEsol, 20 began from random distortions, at charges of +4, +3, +2, +1 and 0. Where PBEsol left other forms near the best there, the lowest few were relaxed in r²SCAN+rVV10 too. That stage found no clearly lower state that is counted.", "Only the nearest neighbours are listed, so longer bonds may be left out.", "Every value leaves out spin–orbit coupling, which in r²SCAN+rVV10 narrows the host's gap by 0.55 eV (91%). It is strong in the 5d shell of Re, so any level or spin that involves that shell is less sure.", "The host was relaxed with its symmetry kept. On a coarser k-mesh that both codes took, VASP's gap with the supercell's PAW files differs from our DFT code's in HSE06 by +0.001 eV (+0.1%), and in DD-RSH-CAM by +0.022 eV (+3.0%).", "DD-RSH-CAM's share of exact exchange comes from the electronic permittivity in r²SCAN, and wasn't made self-consistent. Fitted to the screening in the random-phase approximation on r²SCAN's bands, its inverse range is 1.19 Å⁻¹.", "Spin–orbit coupling closes the host's gap in r²SCAN, or nearly does, and may invert its bands, so that gap's change may understate how far the edges move.", "The search can still miss a lower structure. In 91 settled defects of a random sample, twelve further random starting structures at each charge that they held lowered the least energy at some Fermi level by over 0.1 eV in 11, in r²SCAN's first supercell. The median of those falls was 0.4 eV (17% of the gap), and the largest 1.9 eV. Counting unstable charges too, 27 of 424 states fell by over 0.1 eV. This record's values include no such further random structures.", "To scale any error here, 0.1 eV is 12% of this crystal's gap in HSE06. The tests and other runs of ours that the methods' notes cite mostly used earlier builds of the programs."], "on r²SCAN+rVV10": ["Aligned by the mean electrostatic potential, HSE06's valence-band top lies 0.17 eV below r²SCAN+rVV10's, and its conduction-band bottom 0.05 eV above r²SCAN+rVV10's, whose gap is 0.59 eV with the supercell's settings. Unless it is said below, a deep level stays put while those edges move, so its depth changes by that edge's shift.", "With r²SCAN+rVV10, VASP also relaxed the states that are stable or nearly so in a larger supercell, of 95 atoms whose images lie 14.3 Å apart, and corrected them likewise. That changed their energies by +0.73 eV at +4, +0.53 eV at +3, +0.31 eV at +2, +0.19 eV at +1 and +0.16 eV at 0. In that cell they and the perfect crystal were last relaxed with four k-points in place of one, which by itself changed their energies by up to 0.30 eV. The results include those changes, while the structures are the first cell's. Any other charge takes the change of the nearest one that was repeated. Counting from the valence-band top, the first cell alone gave (+4/+3) at 0.10 eV; (+3/+1) at 0.14 eV; (+1/0) not settled. A still larger cell might move (+2/+1) and the formation energy by up to as much again, either way.", "The level (+1/0) isn't given: a further electron may well be held like the one before it, but this method can't show how deeply. It isn't known whether the defect can turn negative.", "At a charge of +2, with two unpaired electrons and 80% of the atoms' spin on one Re, it has 6 Se at 2.48 to 2.64 Å, where Bi had 6 Se at 2.85 to 3.08 Å. At a charge of +1, with three unpaired electrons and 83% of the atoms' spin on one Re, it has 6 Se at 2.56 to 2.64 Å, where Bi had 6 Se at 2.85 to 3.08 Å, and lies 0.3 Å off the site.", "Where Re has a partly filled d or f shell, its levels are less sure, since r²SCAN misplaces such a shell. At a charge of −2 a state with two unpaired electrons lay lowest in PBEsol, but had some of its charge in a band. So the one that was kept, with no unpaired electrons, may be an excited state, and that charge more stable than it seems. That near the valence-band top, and at so high a charge, (+2/+1) may not lie in the gap at all, given the error of the correction for the cell's size.", "These further numbers aren't settled. By r²SCAN+rVV10's own states, at +4, +3, +2, +1, 0, −1 and −2, (+1/0) lies 0.26 eV inside the conduction band.", "These numbers aren't settled, and are only for information. With the Fermi level at the valence-band top, the formation energy came out at 2.08 eV or less at a charge of 0. A bound isn't a run's energy, but that of the next charge with a weakly bound carrier added.", "With the Fermi level at the valence-band top, the formation energy is 5.15 eV at a charge of −2. By these runs that charge is never stable, and in a larger cell the defect may not keep it.", "At a charge of +4 and +3, where it isn't stable, the last carriers may be the band's own, which only so small a cell holds near the defect. The level (+2/+1) lies inside r²SCAN's own valence band, and would leave the gap if it moved with that edge to HSE06's.", "The formation energies count from the elements at 0 K, and not from a real growth, since a compound that limits that is held out so that predictions can be checked on it. So they don't tell how readily the defect forms, and may be below zero."], "on HSE06": ["Our DFT code then relaxed the perfect cell and seven of the defect's structures in HSE06, on the same lattice but without dispersion forces. The perfect cell's atoms moved by up to 0.03 Å, which gained 0.04 eV, and the defect's structures were given the same moves beforehand. The valence-band top and the gap of 0.84 eV are HSE06's by our DFT code for the crystal's own cell, whose atoms were relaxed likewise, but on a k-mesh and with its symmetry kept. That widened the gap by 0.03 eV.", "At each structure's end our DFT code searched for a lower electronic state, with the net spin free. The atoms were held in that search, so it can miss a state that is lower only once they have moved. At a charge of −2 it found a state 0.37 eV lower, with a net moment of 2.0 μB, which isn't counted, since a carrier is in a band or a wide orbital there, which gains too much by exchange with itself in so small a cell.", "With r²SCAN+rVV10, VASP also relaxed the states that are stable or nearly so in a larger supercell, of 95 atoms whose images lie 14.3 Å apart, and corrected them likewise. That changed their energies by +0.73 eV at +4, +0.53 eV at +3, +0.31 eV at +2, +0.19 eV at +1 and +0.16 eV at 0. In that cell they and the perfect crystal were last relaxed with four k-points in place of one, which by itself changed their energies by up to 0.30 eV. HSE06 wasn't run in that cell, and its energies at those charges are given the same changes. A still larger cell might move a level by up to as much again, either way. Any other charge takes the change of the nearest one that was repeated.", "As the Fermi level rises through the gap, the defect's charge goes from +1 to 0. (+1/0) isn't settled: at a charge of 0, a further electron may well be held like the one before it, but this method can't show by how much. It isn't known whether the defect can turn negative.", "Counting from the valence-band top, the study from r²SCAN+rVV10's energies, in HSE06's gap of 0.81 eV on r²SCAN's structure, has (+2/+1) at 0.01 eV; (+1/0) not settled.", "At a charge of +1, with three unpaired electrons and 73% of the atoms' spin on one Re, it has 6 Se at 2.55 to 2.60 Å, where Bi had 6 Se at 2.84 to 3.07 Å, and lies 0.3 Å off the site.", "The defect's own relaxation in HSE06 gained 0.05 eV at +4, 0.02 eV at +3, 0.03 eV at +2, 0.03 eV at +1, 0.04 eV at 0 and 0.04 eV at −2.", "Where Re has a partly filled d or f shell, its levels are less sure, since its starting structures and spins come from semilocal functionals, and a hybrid too can misplace such a shell.", "These further numbers aren't settled. By HSE06's own states, at +4, +3, +2, +1, 0 and −2, (+1/0) lies 0.29 eV inside the conduction band."], "on DD-RSH-CAM": ["Our DFT code then relaxed the perfect cell and seven of the defect's structures in DD-RSH-CAM, on the same lattice but without dispersion forces. The perfect cell's atoms moved by up to 0.01 Å, which gained 0.01 eV, and the defect's structures were given the same moves beforehand. The valence-band top and the gap of 0.75 eV are DD-RSH-CAM's by our DFT code for the crystal's own cell, whose atoms were relaxed likewise, but on a k-mesh and with its symmetry kept. That widened the gap by 0.02 eV. DD-RSH-CAM's share of exact exchange falls from 100% at short range to 6% at long range, which is the inverse of the crystal's electronic permittivity, and is half way between at 0.4 Å.", "At each structure's end our DFT code searched for a lower electronic state, with the net spin free. The atoms were held in that search, so it can miss a state that is lower only once they have moved. At a charge of −2 it found a state 0.41 eV lower, with a net moment of 2.0 μB, which isn't counted, since a carrier is in a band or a wide orbital there, which gains too much by exchange with itself in so small a cell.", "With r²SCAN+rVV10, VASP also relaxed the states that are stable or nearly so in a larger supercell, of 95 atoms whose images lie 14.3 Å apart, and corrected them likewise. That changed their energies by +0.73 eV at +4, +0.53 eV at +3, +0.31 eV at +2, +0.19 eV at +1 and +0.16 eV at 0. In that cell they and the perfect crystal were last relaxed with four k-points in place of one, which by itself changed their energies by up to 0.30 eV. DD-RSH-CAM wasn't run in that cell, and its energies at those charges are given the same changes. A still larger cell might move a level by up to as much again, either way. Any other charge takes the change of the nearest one that was repeated.", "As the Fermi level rises through the gap, the defect's charge goes from +1 to 0. (+1/0) isn't settled: at a charge of 0, a further electron may well be held like the one before it, but this method can't show by how much. It isn't known whether the defect can turn negative.", "Counting from the valence-band top, the study from r²SCAN+rVV10's energies, in HSE06's gap of 0.8 eV, has (+2/+1) at 0.01 eV; (+1/0) not settled. That puts (+2/+1) 0.79 eV below HSE06's conduction-band bottom.", "At a charge of +1, with three unpaired electrons and 75% of the atoms' spin on one Re, it has 6 Se at 2.55 to 2.61 Å, where Bi had 6 Se at 2.85 to 3.08 Å, and lies 0.3 Å off the site.", "The defect's own relaxation in DD-RSH-CAM gained 0.04 eV at +4, 0.03 eV at +3, 0.03 eV at +2, 0.03 eV at +1, 0.03 eV at 0 and 0.03 eV at −2.", "Where Re has a partly filled d or f shell, its levels are less sure, since its starting structures and spins come from semilocal functionals, and a hybrid too can misplace such a shell.", "These further numbers aren't settled. By DD-RSH-CAM's own states, at +4, +3, +2, +1, 0 and −2, (+1/0) lies 0.31 eV inside the conduction band."]}, "run_times": ["HSE06 single point, with a search for lower states, in our DFT code (50 atoms): 274 s on 8 vCPUs (AMD EPYC).", "HSE06 relaxation, with a search for lower states, in our DFT code, 8 runs (50 atoms): 186 to 4,033 s each on 8 vCPUs (AMD EPYC, Intel Xeon).", "HSE06 band edges of the host in our DFT code, 2 runs (5 atoms): 9 s each on 16 vCPUs (Intel Xeon).", "HSE06 relaxation of the host's own cell in our DFT code (5 atoms): 45 s on 8 vCPUs (Intel Xeon).", "DD-RSH-CAM single point, with a search for lower states, in our DFT code (50 atoms): 323 s on 8 vCPUs (AMD EPYC).", "DD-RSH-CAM relaxation, with a search for lower states, in our DFT code, 8 runs (50 atoms): 380 to 4,778 s each on 8 vCPUs (AMD EPYC, Intel Xeon).", "DD-RSH-CAM band edges of the host in our DFT code, 2 runs (5 atoms): 9 to 12 s each on 16 vCPUs (Intel Xeon).", "DD-RSH-CAM relaxation of the host's own cell in our DFT code (5 atoms): 32 s on 8 vCPUs (AMD EPYC).", "HSE06 single point of a reference in our DFT code, 2 runs (2 atoms): 20 to 69 s each on 8 vCPUs (AMD EPYC, Intel Xeon).", "r²SCAN+rVV10 single point, with a search for lower states, in our DFT code, 3 runs (50 atoms): 99 to 154 s each on 8 vCPUs (AMD EPYC, Intel Xeon).", "r²SCAN+rVV10 single point of a reference in our DFT code, 2 runs (2 atoms): 6 to 14 s each on 8 vCPUs (AMD EPYC, Intel Xeon)."]}